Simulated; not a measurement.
{"formula": "PdPt2Au", "space_group": "R-3m", "property": "orbital make-up of the electronic states", "method": {"name": "r²SCAN, with Löwdin's projections of the states", "program": "our DFT code", "known_error": "In our tests on 61 crystals, our DFT code and VASP agreed within 0.05 eV on a centre and 1 point on a share nine times in ten, but another choice of orbitals often changes a share by 10 to 60% of itself, and typically moves a centre by 0.1 eV, or by 0.3 for an early metal's d and 0.7 for a metal's p."}, "notes": ["Our DFT code projects the states on free atoms' orbitals, made orthogonal by Löwdin's method, and our own script averages over energy, so counts and shares are approximate.", "A shell's centre is the mean energy of the middle 80% of its filled states, over all its element's atoms, and its marks are the means around their 10% and 90% points. Its count includes its share of the bonds, so a formally empty shell has one too.", "Energies are from the Fermi level, and states are counted down to −12 eV. A shell may have gaps between its marks, so its centre is a mean and needn't be a level. Weight in a distant band can pull a mark far out, and the centre too.", "Densities of states are of both spins, and are converged to about 5%, except beside narrow peaks and in dips. Those at the Fermi level are averaged over about 0.1 eV, so beside a steep edge they take in its tail.", "The rest of the states lies in shells that aren't named, such as most elements' outer s, or in no orbital, as between the atoms. Most metals' empty p shells aren't projected on, so their neighbours' counts and shares take in part of that weight.", "These states are calculated without spin–orbit coupling, which would split Au 5d and Pt 5d."], "caution": "The crystal's structure or ground state is in some doubt; see the notes after the results.", "structure": {"cell": {"a": 2.792, "c": 27.94}, "sites": [["Pd", "3a", 0, 0, 0], ["Pt", "6c", 0, 0, 0.2523], ["Au", "3b", 0, 0, 0.5]], "relaxed_in": "r²SCAN", "starting_structure": "a calculated one from the Alexandria database"}, "values": {"filled_shells": {"Pd 4d": {"electrons_per_atom": 9.2, "centre_eV": -2.58, "lower_mark_eV": -4.9, "upper_mark_eV": -0.4}, "Pt 5d": {"electrons_per_atom": 9.0, "centre_eV": -3.0, "lower_mark_eV": -5.6, "upper_mark_eV": -0.6}, "Au 5d": {"electrons_per_atom": 9.7, "centre_eV": -4.26, "lower_mark_eV": -6.5, "upper_mark_eV": -1.6}}, "states_at_the_fermi_level_per_eV_per_atom": 1.11, "mean_states_per_eV_per_atom_in_ranges_from_the_fermi_level": {"−1.5 to 0 eV": 1.41, "−0.3 to 0 eV": 1.47, "0 to 0.3 eV": 0.95, "0 to 1.5 eV": 0.43}, "shares_at_the_fermi_level_percent": {"Pt 5d": 55, "Pd 4d": 34, "Au 5d": 5, "the rest": 6}, "states_at_the_fermi_level_per_eV_per_atom_of_its_element": {"Pd 4d": 1.51, "Pt 5d": 1.23, "Au 5d": 0.21}}, "ground_state": {"method": "r²SCAN", "program": "our DFT code", "energy_above_hull_meV_per_atom": 59, "magnetic_order": "ferromagnetic", "kind_of_order_is_decided_in_this_method": false}, "notes_on_the_results": {"notes": ["Within 1.5 eV of the Fermi level the density of states, per eV and atom and averaged over about 0.1 eV, is highest (1.62) at the lower end of that range. Within 1.5 eV of the Fermi level it is lowest (0.27) at the upper end of that range.", "The remaining notes are on the crystal's structure and ground state.", "The magnetic order is undecided, since the lowest states are too close to rank with confidence. DFT often gives a metal weak moments that the real one lacks, so this one's may not be real.", "Spin–orbit coupling takes the ground state's largest spin moment from 0.41 to 0.21 μB."]}, "run_times": {"this_property": ["Our DFT code, r²SCAN single point with density of states (4 atoms, 15×15×15 k-mesh, 27×27×27 k-mesh for the density of states, spin-polarised): 73 s on 16 vCPUs (Intel Xeon)."]}}